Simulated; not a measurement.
{"formula": "Zr3RhS", "space_group": "Cmcm", "property": "optical response and colour of a metal", "method": {"name": "r²SCAN", "program": "dft", "known_error": "In our tests on 21 metals, its reflectance near 633 nm missed the measured one by 4 percentage points in the median, but by 19 to 28 in copper, TiN and AuAl₂, and in an earlier test by 38 in VN."}, "notes": ["The spectrum is that of independent particles, without local fields or spin–orbit coupling. The free electrons' damping isn't calculated, but taken as 0.1 eV. The transitions between bands are smeared by 0.1 eV, and their lifetimes, which would smooth peaks and dips, are left out.", "A reflectance is a flat surface's at normal incidence, and the colour is that of its mirror reflection in daylight. They and ε are means over polarisations. The film is free-standing and has that mean ε, and the sunlight is AM1.5G. The sphere is far smaller than the wavelength, and a value for a range is a mean over photon energy. The dip is the lowest clear local minimum from 390 to 750 nm, and its place is only rough.", "The lowest plasmon is taken as the first energy at which ε₁ rises through zero with an ε₂ under 2, or under 5 if that zero is sharp. The strongest peak of energy loss can lie far higher. Over 8 eV ε₁ often grazes zero, so the plasmon can be many eV wide, and another zero could have counted. Its energy hasn't been tested against measurement."], "values": {"unscreened_plasma_energy_of_free_electrons_eV": 3.16, "least_unscreened_plasma_energy_over_polarisations_eV": 2.14, "polarisation_of_plasmon_and_onset": "along a", "lowest_plasmon_eV": 17.69, "interband_onset_eV": null, "reflectance_percent": {"450 nm": 42, "550 nm": 54, "633 nm": 56, "650 nm": 57}, "permittivity_at_633_nm": {"ε1": -1.6, "ε2": 21}, "dip_in_reflectance": {"wavelength_nm": 430, "reflectance_percent": 40}, "interband_ε2": {"0.5 eV": 52, "0.75 eV": 47, "1 eV": 36, "1.25 eV": 32, "1.5 eV": 29, "2 eV": 20, "3 eV": 11, "5 eV": 8.6}, "plasmonic_quality_−ε1/ε2_at_633_nm": 0.08, "colour_CIELAB": {"L*": 79, "a*": -2, "b*": 10, "C*": 10}, "sunlight_absorbed_by_an_opaque_piece_percent": 43, "daylight_through_a_10_nm_film_percent": 25, "width_of_hyperbolic_range_eV": 0.0, "absorption_of_a_small_sphere_in_water_um2_per_um3": {"400 to 700 nm": 17, "700 to 1350 nm": 4.2}, "mean_interband_ε2_from_800_to_2500_nm": 38}, "structure": {"cell": {"a": 3.503, "b": 11.843, "c": 9.451}, "sites": [["Zr", "4c", 0, 0.0738, 0.25], ["Zr", "8f", 0, 0.3509, 0.0736], ["Rh", "4c", 0, 0.7462, 0.25], ["S", "4a", 0, 0, 0]], "relaxed_in": "r²SCAN", "starting_structure": "a calculated one from the Open Quantum Materials Database"}, "ground_state": {"method": "r²SCAN", "program": "dft", "energy_above_hull_meV_per_atom": 0, "magnetic_order": "none"}, "notes_on_the_results": {"notes": ["The free electrons' plasma energy is 3.16 eV (4.1 along a, 3.0 along b and 2.1 along c). The plasmon is given for light polarised along a, where the crystal conducts best. That polarisation's ε₁ first rises through zero at 2.74 eV, but with an ε₂ of 11 that is too damped to count as a plasmon. The lowest zero that is sharp, or has little loss, is the plasmon at 17.69 eV.", "Up to 8 eV, the mean ε₂ of the transitions between bands has a local peak of 14 at 3.8 eV. For light polarised along a, the ε₂ of the transitions between bands is already over 1 at 0.3 eV, the lowest energy that is looked at, so no onset is given. A clear window, in which it stays under 1 just above the plasmon, is looked for only where the plasmon lies under 5 eV.", "At 633 nm, by axis, ε is −4.7 + 20i along a, −2.8 + 19i along b and 2.7 + 23i along c. Depending on the polarisation, it reflects 58% along a, 56% along b and 54% along c, a contrast of 4 points.", "The absorption of a small sphere of it in water has no strong, clear peak between 0.5 and 5 eV, but rises to 55 μm² per μm³ by 5 eV. The sphere's plasmon needs ε₁ near −3.5 and a small ε₂.", "From 0.3 eV, the lowest energy that is looked at, to 2.11 eV, ε₁ is negative for one polarisation and positive for another, and that is the widest of several such stretches. But to count as hyperbolic it has to be larger in size than ε₂ in both, and no such range is 0.05 eV wide. Within that stretch it comes nearest at 0.52 eV, where ε is −23 + 72i along a, 19 + 60i along b and 6.5 + 43i along c."]}, "run_times": {"this_property": ["r²SCAN single point with independent-particle optics (10 atoms, 288 k-points, 97 empty bands): 33 min on 4 vCPUs (AMD EPYC)."]}}